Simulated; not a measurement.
{"formula": "HfGeSe6", "space_group": "C2/m", "property": "spin–orbit splittings at the band edges", "method": {"name": "r²SCAN with spin–orbit coupling", "program": "dft", "known_error": "In our tests on 11 semiconductors with no atom heavier than tellurium, r²SCAN's split-off energies were typically 5% under the measured ones (in Carrier and Wei, arXiv:cond-mat/0403409), while its gaps are usually too narrow, and its spin splittings have had only one test against measurement (Sakano et al., arXiv:1205.3005)."}, "notes": ["The bands, and so the gap, were made self-consistent with spin–orbit coupling, with no atom moved.", "The crystal has an inversion, which with time reversal keeps every level twofold, so no band's spins are split.", "Coordinates of k are in the reciprocal axes of the conventional cell."], "caution": "The crystal's structure or ground state is in some doubt; see the notes after the results.", "structure": {"cell": {"a": 13.458, "b": 3.66, "c": 16.571, "beta": 104.13}, "sites": [["Hf", "4i", 0.2442, 0, 0.2493], ["Ge", "4i", 0.2144, 0, 0.408], ["Se", "4i", 0.1078, 0, 0.0969], ["Se", "4i", 0.1146, 0, 0.6691], ["Se", "4i", 0.1543, 0, 0.8186], ["Se", "4i", 0.3383, 0, 0.9866], ["Se", "4i", 0.3717, 0, 0.5326], ["Se", "4i", 0.4039, 0, 0.7613]], "relaxed_in": "r²SCAN+rVV10", "starting_structure": "a guess, made by putting other elements into a known structure and scaling its cell"}, "values": {"r²SCAN_gap_without_the_coupling_eV": 0.36, "r²SCAN_gap_with_the_coupling_eV": 0.34, "valence_top_at": "zone-boundary point k = (1, 0, −0.5)", "conduction_bottom_at": "zone-boundary point k = (1, 0, −0.5)", "valence_spin_splitting_meV": 0, "valence_spin_splitting_coefficient_α_eV_Å": 0, "conduction_spin_splitting_meV": 0, "conduction_spin_splitting_coefficient_α_eV_Å": 0}, "ground_state": {"method": "r²SCAN+rVV10", "program": "dft", "energy_above_hull_meV_per_atom": 105, "magnetic_order": "none"}, "notes_on_the_results": {"notes": ["Without the coupling, neither edge is a threefold level that lies clear of the other bands, so no split-off energy is given.", "The remaining notes are on the crystal's structure and ground state.", "The crystal's relaxation moved far from the starting structure.", "In r²SCAN+rVV10, a gap as narrow as this crystal's is often half the real one, or less."]}, "run_times": {"this_property": ["r²SCAN single point (16 atoms, 40 k-points): 17 s on 4 vCPUs (AMD EPYC).", "r²SCAN single point (16 atoms, 108 k-points): 22 s on 16 vCPUs (Intel Xeon).", "r²SCAN single point with band energies, 2 runs (16 atoms, 80 k-points): 13 s (bands at 16 k-points) and 30 s (bands at 112 k-points) on 16 vCPUs (AMD EPYC).", "r²SCAN+SOC single point with band energies (16 atoms, 48 k-points, with a search for the band edges over many further k-points): 61 s on 16 vCPUs (AMD EPYC).", "Together these used 35 vCPU-minutes."]}}